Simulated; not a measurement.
{"title": "Al in place of C, by its depth in diamond(001)-2×1", "sort": "surface segregation", "process": "epitaxy on diamond from the vapour, or its doping, pretreatment or contamination", "equation": "Al (deep) + C (shallow) → Al (shallow) + C (deep)", "surface": "diamond(001)-2×1: rows of dimers, eight to a cell. It is clean.", "series": [{"series": "surface segregation, as the crystal changes (dopant: Al; face: (001)-2×1; cover: none)", "what_changes": "the crystal", "here": "diamond"}, {"series": "surface segregation, as the dopant changes (crystal: diamond; face: (001)-2×1; cover: none)", "what_changes": "the dopant", "here": "Al"}, {"series": "surface segregation, as the cover changes (dopant: Al; crystal: diamond; face: (001)-2×1)", "what_changes": "the cover", "here": "none"}], "method": {"slab": "The slab has 14 atomic layers, and was built at the bulk's r²SCAN+rVV10 lattice constants. Its lowest two layers are held, as is the underside's ending of H on dimers. The top's reconstruction and cover were chosen, and weren't tested against others. The dopant was relaxed from the lattice's sites. No other form, such as an interstitial, was searched for. For this record DFT relaxed all but the 48 held atoms of the slab's 240 (AlC₂₂₃H₁₆), in a periodic cell of 10.06 by 10.06 Å at 90° (1.01 nm²) that is 25 Å high.", "dft": "Plane-wave PAW DFT in our DFT code, with a cutoff of 510 eV (around which the plane waves fade out), a 2×2 mesh of k-points shifted from Γ by 0.5 and 0.5 of a step, Gaussian smearing of 0.02 eV and a dipole correction. Structures were converged on r²SCAN+rVV10's own forces, to 0.03 eV/Å unless a doubt says otherwise, by our optimiser, in which a learned potential only chooses the next point. Each energy is then a single point with a search for lower electronic states, magnetic ones included. The values in HSE06-D3(BJ), rev-vdW-DF2 and RPBE are such single points on r²SCAN+rVV10's structures, and not those methods' own minima or saddles. RPBE has no dispersion term, so can put a state that dispersion binds, as it does a large adsorbed molecule, far too high.", "search": "Each slab was relaxed by DFT from the built lattice, with no search for rebuilt forms, so a lower form may exist.", "warnings": "The optimiser's points go through the program's interface for dynamics, which can warn of a trajectory's energy whenever the search jumps to an unrelated structure. A real change of electronic state at a given structure shows against its single point, and is then listed as a doubt."}, "known_errors": ["This sort of step missed our check against measurements. Against 6 measured segregation enthalpies on Si(001) and Ge(001), r²SCAN+rVV10 was off by 0.29 eV on average (53% of their mean size), and too low in 4. On the same structures the error was 0.30 eV (53%) in HSE06-D3(BJ), 0.26 eV (47%) in rev-vdW-DF2, 0.28 eV (51%) in RPBE. Of 9 differences over 0.3 eV between those cases, r²SCAN+rVV10 had the right sign in 8, and was off by 0.39 eV (72%) on average. The references are all one laboratory's, from growth that may not have reached equilibrium, and no compound was checked.", "On our structures, mostly of non-metals, VASP's single points repeated 133 of r²SCAN+rVV10's barriers to 0.008 eV on average (1% of their mean size), and 159 reaction energies to 0.012 eV (1%). A finer k-mesh moved such values by under 0.01 eV on average (under 1%), and by 0.17 eV at most.", "Segregation energies can depend more on the k-mesh than that average, where the dopant gives a carrier. A dopant can also give its carrier to the surface's own states, and its energy then needn't have levelled off by the deep reference's layer.", "Energies are electronic ones, extrapolated to no smearing, with no zero-point, thermal or entropy terms and no spin–orbit coupling. They hold for this slab and coverage, and the slab's size wasn't varied for this case."], "doubts": ["Some of these results are doubtful; see the notes after them."], "values": [{"quantity": "segregation energy to the top atomic layer", "definition": "The neutral slab's energy with the Al atom there, less that with it in the ninth atomic layer, so it's negative where the shallower site is favoured. There is one Al atom to 101 Å² of the face, so neither state is the dilute bulk's.", "eV": {"r²SCAN+rVV10": -6.39, "HSE06-D3(BJ)": -6.36, "rev-vdW-DF2": -6.13, "RPBE": -6.06}, "agreement": "The slab's 3 methods with dispersion agree on the sign, and span 0.26 eV, or 4% of r²SCAN+rVV10's value. RPBE, without dispersion, has the same sign as r²SCAN+rVV10."}, {"quantity": "segregation energy to the second atomic layer", "definition": "As for the value before, at this site.", "eV": {"r²SCAN+rVV10": -4.8, "HSE06-D3(BJ)": -4.69, "rev-vdW-DF2": -4.61, "RPBE": -4.61}, "agreement": "The slab's 3 methods with dispersion agree on the sign, and span 0.19 eV, or 4% of r²SCAN+rVV10's value. RPBE, without dispersion, has the same sign as r²SCAN+rVV10."}, {"quantity": "segregation energy to the third atomic layer (between the dimer rows)", "definition": "As for the value before, at this site.", "eV": {"r²SCAN+rVV10": -2.76, "HSE06-D3(BJ)": -2.63, "rev-vdW-DF2": -2.61, "RPBE": -2.63}, "agreement": "The slab's 3 methods with dispersion agree on the sign, and span 0.15 eV, or 5% of r²SCAN+rVV10's value. RPBE, without dispersion, has the same sign as r²SCAN+rVV10."}, {"quantity": "segregation energy to the third atomic layer (under a dimer row)", "definition": "As for the value before, at this site.", "eV": {"r²SCAN+rVV10": -5.43, "HSE06-D3(BJ)": -5.44, "rev-vdW-DF2": -5.13, "RPBE": -5.25}, "agreement": "The slab's 3 methods with dispersion agree on the sign, and span 0.31 eV, or 6% of r²SCAN+rVV10's value. RPBE, without dispersion, has the same sign as r²SCAN+rVV10."}, {"quantity": "segregation energy to the fourth atomic layer (between the dimer rows)", "definition": "As for the value before, at this site.", "eV": {"r²SCAN+rVV10": -1.97, "HSE06-D3(BJ)": -1.97, "rev-vdW-DF2": -1.97, "RPBE": -2.04}, "agreement": "The slab's 3 methods with dispersion agree on the sign, and span 0.00 eV, or 0% of r²SCAN+rVV10's value. RPBE, without dispersion, has the same sign as r²SCAN+rVV10."}, {"quantity": "segregation energy to the fourth atomic layer (under a dimer row)", "definition": "As for the value before, at this site.", "eV": {"r²SCAN+rVV10": -0.83, "HSE06-D3(BJ)": -1.14, "rev-vdW-DF2": -0.41, "RPBE": -0.58}, "agreement": "The slab's 3 methods with dispersion agree on the sign, and span 0.73 eV, or 88% of r²SCAN+rVV10's value. RPBE, without dispersion, has the same sign as r²SCAN+rVV10."}, {"quantity": "segregation energy to the sixth atomic layer", "definition": "As for the value before, at this site.", "eV": {"r²SCAN+rVV10": -0.19, "HSE06-D3(BJ)": -0.15, "rev-vdW-DF2": -0.2, "RPBE": -0.2}, "agreement": "The slab's 3 methods with dispersion agree on the sign, and span 0.05 eV, or 26% of r²SCAN+rVV10's value. RPBE, without dispersion, has the same sign as r²SCAN+rVV10."}], "notes": ["rev-vdW-DF2's values are less sure, since the program warned of the state “Al in the second atomic layer”, the state “Al in the third atomic layer (between the dimer rows)”, the state “Al in the third atomic layer (under a dimer row)”, the state “Al in the fourth atomic layer (between the dimer rows)”, the state “Al in the sixth atomic layer” and the state “Al in the ninth atomic layer” (unconfirmed state).", "In rev-vdW-DF2 the atoms' moments differ much from r²SCAN+rVV10's in the state “Al in the top atomic layer”, the state “Al in the second atomic layer”, the state “Al in the third atomic layer (between the dimer rows)”, the state “Al in the third atomic layer (under a dimer row)”, the state “Al in the fourth atomic layer (between the dimer rows)”, the state “Al in the fourth atomic layer (under a dimer row)”, the state “Al in the sixth atomic layer” and the state “Al in the ninth atomic layer”.", "RPBE's values are less sure, since the program warned of the state “Al in the second atomic layer”, the state “Al in the third atomic layer (between the dimer rows)”, the state “Al in the third atomic layer (under a dimer row)”, the state “Al in the fourth atomic layer (between the dimer rows)”, the state “Al in the sixth atomic layer” and the state “Al in the ninth atomic layer” (unconfirmed state).", "In RPBE the atoms' moments differ much from r²SCAN+rVV10's in the state “Al in the top atomic layer”, the state “Al in the second atomic layer”, the state “Al in the third atomic layer (between the dimer rows)”, the state “Al in the third atomic layer (under a dimer row)”, the state “Al in the fourth atomic layer (between the dimer rows)”, the state “Al in the fourth atomic layer (under a dimer row)”, the state “Al in the sixth atomic layer” and the state “Al in the ninth atomic layer”."], "states": {"about": "All of these are r²SCAN+rVV10's, unless a key names another method. An atom's number is its place in the cell, and a bonded neighbour is any atom within about 1.3 times the sum of the covalent radii, which at a saddle can be a mere contact. Atoms' moments are Hirshfeld's. A slab's gap and edges are those of the whole thin slab at its k-points, surface states and underside included, so they aren't the material's own. Those points omit Γ, so they can overstate even the slab's gap, and serve only to compare states. The dipole is the whole cell's, and is positive where its positive end is on top.", "each": [{"state": "Al in the top atomic layer", "formula": "AlC₂₂₃H₁₆", "forms_relaxed_by_dft": 1, "bonded_neighbours_Å": {"Al6": "C26 1.90, C22 1.90, C7 1.93"}, "bader_charges_e": {"Al6": 2.23}, "moments_muB": {"cell": 1.0, "C7": 0.63, "C15": 0.33, "C14": -0.32, "C5": 0.28}, "gap_eV": {"r²SCAN+rVV10": 0.72, "HSE06-D3(BJ)": 1.39}, "band_edges_from_the_vacuum_eV": {"r²SCAN+rVV10": {"highest_filled": -4.84, "lowest_empty": -4.12}, "HSE06-D3(BJ)": {"highest_filled": -5.21, "lowest_empty": -3.82}}, "dipole_e_Å": -0.95, "positions_Å": "Al6 4.25 3.77 18.88; C7 6.14 3.77 18.51; C22 3.79 2.41 17.64; C26 3.79 5.14 17.64"}, {"state": "Al in the second atomic layer", "formula": "AlC₂₂₃H₁₆", "forms_relaxed_by_dft": 1, "bonded_neighbours_Å": {"Al22": "C6 1.84, C2 1.84, C38 1.94, C21 2.43"}, "bader_charges_e": {"Al22": 2.34}, "moments_muB": {"cell": 1.0, "C39": 0.5, "C13": -0.3, "C16": 0.3, "C12": 0.29}, "gap_eV": {"r²SCAN+rVV10": 1.06, "HSE06-D3(BJ)": 1.81}, "band_edges_from_the_vacuum_eV": {"r²SCAN+rVV10": {"highest_filled": -5.26, "lowest_empty": -4.2}, "HSE06-D3(BJ)": {"highest_filled": -5.63, "lowest_empty": -3.82}}, "dipole_e_Å": -1.18, "positions_Å": "C2 4.42 1.05 18.59; C6 4.42 3.98 18.59; C21 1.08 2.51 17.56; Al22 3.31 2.51 18.52; C38 2.41 2.51 16.80"}, {"state": "Al in the third atomic layer (between the dimer rows)", "formula": "AlC₂₂₃H₁₆", "forms_relaxed_by_dft": 1, "bonded_neighbours_Å": {"Al38": "C21 1.78, C22 1.78, C54 1.91, C50 1.91, C42 2.50, C34 2.50"}, "bader_charges_e": {"Al38": 2.41}, "moments_muB": {"cell": 1.0, "C16": 0.3, "C15": -0.3, "C14": 0.3, "C13": -0.3}, "gap_eV": {"r²SCAN+rVV10": 0.49, "HSE06-D3(BJ)": 1.04}, "band_edges_from_the_vacuum_eV": {"r²SCAN+rVV10": {"highest_filled": -5.94, "lowest_empty": -5.45}, "HSE06-D3(BJ)": {"highest_filled": -6.35, "lowest_empty": -5.31}}, "dipole_e_Å": -1.45, "positions_Å": "C21 0.95 2.52 17.97; C22 4.08 2.52 17.97; C34 2.52 0.03 16.91; Al38 2.52 2.52 17.13; C42 2.52 5.00 16.91; C50 2.52 1.16 15.78; C54 2.52 3.88 15.78"}, {"state": "Al in the third atomic layer (under a dimer row)", "formula": "AlC₂₂₃H₁₆", "forms_relaxed_by_dft": 1, "bonded_neighbours_Å": {"Al39": "8 C at 1.79 to 2.13"}, "bader_charges_e": {"Al39": 2.44}, "moments_muB": {"cell": 1.0, "C13": 0.28, "C16": -0.28, "C12": 0.28, "C9": -0.28}, "gap_eV": {"r²SCAN+rVV10": 1.04, "HSE06-D3(BJ)": 1.62}, "band_edges_from_the_vacuum_eV": {"r²SCAN+rVV10": {"highest_filled": -5.07, "lowest_empty": -4.03}, "HSE06-D3(BJ)": {"highest_filled": -5.32, "lowest_empty": -3.7}}, "dipole_e_Å": -1.23, "positions_Å": "C2 4.26 1.29 18.36; C3 5.80 1.29 18.36; C6 4.26 3.74 18.36; C7 5.80 3.74 18.36; C22 3.58 2.52 18.08; C23 6.48 2.52 18.08; Al39 5.03 2.52 16.81; C51 5.03 1.12 15.68; C55 5.03 3.91 15.68"}, {"state": "Al in the fourth atomic layer (between the dimer rows)", "formula": "AlC₂₂₃H₁₆", "forms_relaxed_by_dft": 1, "bonded_neighbours_Å": {"Al54": "C70 1.80, C69 1.80, C38 1.86, C42 1.86, C50 2.51, C58 2.51"}, "bader_charges_e": {"Al54": 2.4}, "moments_muB": {"cell": 1.0, "C14": 0.28, "C16": 0.28, "C13": -0.27, "C15": -0.27}, "gap_eV": {"r²SCAN+rVV10": 0.22, "HSE06-D3(BJ)": 0.76}, "band_edges_from_the_vacuum_eV": {"r²SCAN+rVV10": {"highest_filled": -5.83, "lowest_empty": -5.61}, "HSE06-D3(BJ)": {"highest_filled": -6.27, "lowest_empty": -5.5}}, "dipole_e_Å": -1.25, "positions_Å": "C38 2.52 2.34 17.15; C42 2.51 5.21 17.15; C50 2.52 1.26 15.95; Al54 2.52 3.77 15.96; C58 2.51 6.28 15.95; C69 1.12 3.78 14.82; C70 3.91 3.77 14.82"}, {"state": "Al in the fourth atomic layer (under a dimer row)", "formula": "AlC₂₂₃H₁₆", "forms_relaxed_by_dft": 1, "bonded_neighbours_Å": {"Al55": "10 C at 1.88 to 2.45"}, "bader_charges_e": {"Al55": 2.46}, "moments_muB": {"cell": 1.0, "C11": 0.59, "C13": -0.3, "C16": 0.3, "C1": -0.28}, "gap_eV": {"r²SCAN+rVV10": 1.06, "HSE06-D3(BJ)": 1.74}, "band_edges_from_the_vacuum_eV": {"r²SCAN+rVV10": {"highest_filled": -5.11, "lowest_empty": -4.05}, "HSE06-D3(BJ)": {"highest_filled": -5.47, "lowest_empty": -3.73}}, "dipole_e_Å": -1.23, "positions_Å": "C6 4.26 3.77 18.43; C7 5.81 3.81 18.36; C22 3.71 2.58 17.76; C23 6.46 2.67 17.94; C26 3.76 4.99 17.77; C27 6.28 5.10 17.71; C39 4.93 1.93 16.89; C43 5.01 5.46 16.88; Al55 5.03 3.70 16.24; C70 3.66 3.76 14.95; C71 6.41 3.77 14.97"}, {"state": "Al in the sixth atomic layer", "formula": "AlC₂₂₃H₁₆", "forms_relaxed_by_dft": 1, "bonded_neighbours_Å": {"Al86": "8 C at 1.77 to 2.55"}, "bader_charges_e": {"Al86": 2.41}, "moments_muB": {"cell": 1.0, "C6": 0.32, "C7": -0.29, "C10": 0.29, "C2": 0.28}, "gap_eV": {"r²SCAN+rVV10": 0.21, "HSE06-D3(BJ)": 0.56}, "band_edges_from_the_vacuum_eV": {"r²SCAN+rVV10": {"highest_filled": -5.66, "lowest_empty": -5.46}, "HSE06-D3(BJ)": {"highest_filled": -6.06, "lowest_empty": -5.51}}, "dipole_e_Å": -1.28, "positions_Å": "C51 5.04 1.21 15.81; C55 5.04 3.78 15.79; C66 3.72 1.07 15.11; C70 3.71 3.98 15.10; C82 3.75 -0.04 14.09; C85 1.24 2.52 14.05; Al86 3.78 2.50 14.08; C102 2.32 2.53 13.02; C103 5.21 2.51 13.04"}, {"state": "Al in the ninth atomic layer", "formula": "AlC₂₂₃H₁₆", "forms_relaxed_by_dft": 1, "bonded_neighbours_Å": {"Al134": "C154 1.77, C150 1.77, C119 1.77, C118 1.82, C167 2.50, C171 2.51, C135 2.55"}, "bader_charges_e": {"Al134": 2.41}, "moments_muB": {"cell": 1.0, "C5": 0.28, "C13": 0.28, "C6": -0.27, "C2": 0.27}, "gap_eV": {"r²SCAN+rVV10": 0.24, "HSE06-D3(BJ)": 0.76}, "band_edges_from_the_vacuum_eV": {"r²SCAN+rVV10": {"highest_filled": -5.74, "lowest_empty": -5.5}, "HSE06-D3(BJ)": {"highest_filled": -6.21, "lowest_empty": -5.44}}, "dipole_e_Å": -1.24, "positions_Å": "C118 2.31 3.77 12.43; C119 5.22 3.77 12.44; Al134 3.80 3.77 11.38; C135 6.35 3.77 11.41; C150 3.74 2.32 10.37; C154 3.74 5.22 10.37; C167 5.04 2.49 9.62; C171 5.04 5.06 9.62"}]}, "notes_on_the_results": {"doubts": ["As DFT relaxed the state “Al in the fourth atomic layer (under a dimer row)”, C2–C39, C3–C39 and C10–C43 formed.", "The slab is bonded otherwise in the state “Al in the second atomic layer” than in “Al in the ninth atomic layer” (C21–Al22 formed), so the energy between them includes that rebuilding.", "The slab is bonded otherwise in the state “Al in the third atomic layer (under a dimer row)” than in “Al in the ninth atomic layer” (C2–Al39, C3–Al39, C6–Al39 and C7–Al39 formed), so the energy between them includes that rebuilding.", "The slab is bonded otherwise in the state “Al in the fourth atomic layer (under a dimer row)” than in “Al in the ninth atomic layer” (C2–C39, C3–C39, C6–Al55, C7–Al55, C10–C43, C22–Al55, C26–Al55 and C27–Al55 formed), so the energy between them includes that rebuilding.", "In the state “Al in the second atomic layer”, Al22–C39 has opened to 2.64 Å, so the dopant doesn't have all of that site's bonds.", "The single point of the state “Al in the second atomic layer” has a force of 0.14 eV/Å, where the run that made its structure had 0.02.", "The program warned of the electronic state or energy of the state “Al in the third atomic layer (under a dimer row)” (unconfirmed state).", "The single point of the state “Al in the fourth atomic layer (between the dimer rows)” has a force of 0.18 eV/Å, where the run that made its structure had 0.02.", "The program warned of the electronic state or energy of the state “Al in the fourth atomic layer (between the dimer rows)” (unconfirmed state).", "The program warned of the electronic state or energy of the state “Al in the sixth atomic layer” (unconfirmed state).", "The program warned of the electronic state or energy of the state “Al in the ninth atomic layer” (unconfirmed state)."]}, "run_times": ["r²SCAN+rVV10 relaxation in our DFT code, with the learned potential PET-MAD choosing the steps, 8 runs (240 atoms): 1,201 to 3,388 s each on 16 vCPUs (AMD EPYC, Intel Xeon).", "r²SCAN+rVV10 single point in our DFT code, with a search for lower electronic states, 8 runs (240 atoms): 733 to 2,216 s each on 16 vCPUs (AMD EPYC, Intel Xeon, Intel Xeon 6975P-C).", "rev-vdW-DF2 single point in our DFT code, with a search for lower electronic states, 8 runs (240 atoms): 310 to 1,225 s each on 16 vCPUs (AMD EPYC 9755, Intel Xeon, Intel Xeon 6975P-C).", "RPBE single point in our DFT code, with a search for lower electronic states, 8 runs (240 atoms): 329 to 916 s each on 16 vCPUs (AMD EPYC, Intel Xeon, Intel Xeon 6975P-C).", "HSE06-D3(BJ) single point in our DFT code, with a search for lower electronic states, 8 runs (240 atoms): 40 to 188 s each on one H100."]}